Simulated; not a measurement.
{"formula": "Y7Pt2Se2", "space_group": "Imm2", "property": "orbital make-up of the electronic states", "method": {"name": "r²SCAN, with Löwdin's projections of the states", "program": "our DFT code", "known_error": "In our tests on 61 crystals, our DFT code and VASP agreed within 0.05 eV on a centre and 1 point on a share nine times in ten, but another choice of orbitals often changes a share by 10 to 60% of itself, and typically moves a centre by 0.1 eV, or by 0.3 for an early metal's d and 0.7 for a metal's p."}, "notes": ["Our DFT code projects the states on free atoms' orbitals, made orthogonal by Löwdin's method, and our own script averages over energy, so counts and shares are approximate.", "A shell's centre is the mean energy of the middle 80% of its filled states, over all its element's atoms, and its marks are the means around their 10% and 90% points. Its count includes its share of the bonds, so a formally empty shell has one too.", "Energies are from the Fermi level, and states are counted down to −12 eV, or −17 for Y 4d and Se 4p. A shell may have gaps between its marks, so its centre is a mean and needn't be a level. Weight in a distant band can pull a mark far out, and the centre too.", "Densities of states are of both spins, and are converged to about 5%, except beside narrow peaks and in dips. Those at the Fermi level are averaged over about 0.1 eV, so beside a steep edge they take in its tail.", "The rest of the states lies in shells that aren't named, such as most elements' outer s, or in no orbital, as between the atoms. Most metals' empty p shells aren't projected on, so their neighbours' counts and shares take in part of that weight.", "The d shell of Y is wide enough to take in part of the neighbours' states, so its weight in the filled states and at the Fermi level can be too high.", "These states are calculated without spin–orbit coupling, which would split Pt 5d and Se 4p."], "structure": {"cell": {"a": 3.912, "b": 15.272, "c": 9.432}, "sites": [["Y", "2a", 0, 0, 0], ["Y", "4d", 0, 0.1219, 0.3999], ["Y", "4d", 0, 0.3164, 0.6095], ["Y", "4d", 0, 0.3651, 0.2506], ["Pt", "4d", 0, 0.2398, 0.9083], ["Se", "2a", 0, 0, 0.6476], ["Se", "2b", 0, 0.5, 0.7474]], "relaxed_in": "r²SCAN", "starting_structure": "a calculated one, made by putting other elements into a structure from the Materials Project or the Crystallography Open Database and relaxing it with the learned potential PET-OMat"}, "values": {"filled_shells": {"Y 4d": {"electrons_per_atom": 2.0, "centre_eV": -2.08, "lower_mark_eV": -5.2, "upper_mark_eV": -0.2}, "Pt 5d": {"electrons_per_atom": 8.9, "centre_eV": -3.74, "lower_mark_eV": -4.2, "upper_mark_eV": -3.4}, "Se 4p": {"electrons_per_atom": 4.7, "centre_eV": -4.66, "lower_mark_eV": -5.6, "upper_mark_eV": -3.2}}, "states_at_the_fermi_level_per_eV_per_atom": 0.72, "mean_states_per_eV_per_atom_in_ranges_from_the_fermi_level": {"−1.5 to 0 eV": 0.67, "−0.3 to 0 eV": 0.67, "0 to 0.3 eV": 0.8, "0 to 1.5 eV": 0.85}, "shares_at_the_fermi_level_percent": {"Y 4d": 81, "Pt 5d": 3, "Se 4p": 1, "the rest": 15}, "states_at_the_fermi_level_per_eV_per_atom_of_its_element": {"Y 4d": 0.91, "Pt 5d": 0.14, "Se 4p": 0.048}}, "ground_state": {"method": "r²SCAN", "program": "our DFT code", "energy_above_hull_meV_per_atom": 18, "magnetic_order": "none"}, "notes_on_the_results": {"notes": ["Within 1.5 eV of the Fermi level the density of states, per eV and atom and averaged over about 0.1 eV, is highest (1.17) at +1.10 eV. Within 1.5 eV of the Fermi level it is lowest (0.44) at −1.10 eV."]}, "run_times": {"this_property": ["Our DFT code, r²SCAN single point with density of states (11 atoms, 10×10×10 k-mesh, 18×18×18 k-mesh for the density of states): 3.3 min on 16 vCPUs (AMD EPYC)."]}}